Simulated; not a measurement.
{"formula": "La2Pd4AgGa3", "space_group": "P-4m2", "property": "plasma frequency and Fermi velocity", "method": {"name": "r²SCAN", "program": "The DFT code and BoltzTraP2 26.3.1", "known_error": "In our tests on 28 metals, its plasma frequencies missed the measured ones by 13% in the median and were mostly too high, most of all in the magnets Fe and FeSn, at 1.7 and 2.6 times the measured."}, "notes": ["BoltzTraP2 interpolated the bands from 252 irreducible k-points. The sums over the Fermi surface are at 300 K, without spin–orbit coupling. The plasma frequency is Drude's, unscreened. All electrons are taken to have one mean free path λ, which isn't calculated. Correlations that make electrons heavier are left out."], "values": {"plasma_frequency_eV": 4.49, "rms_fermi_velocity_1e5_m_per_s": 5.27, "resistivity_times_mean_free_path_1e-16_ohm_m2": 13.5, "lowest_plasma_frequency_eV": 3.48, "highest_plasma_frequency_eV": 4.91, "resistivity_times_mean_free_path_along_best_axis_1e-16_ohm_m2": 11.0, "resistivity_times_mean_free_path_along_worst_axis_1e-16_ohm_m2": 24.9}, "structure": {"cell": {"a": 4.292, "c": 10.811}, "sites": [["La", "2g", 0, 0.5, 0.2499], ["Pd", "1a", 0, 0, 0], ["Pd", "1b", 0.5, 0.5, 0], ["Pd", "2g", 0, 0.5, 0.6481], ["Ag", "1c", 0.5, 0.5, 0.5], ["Ga", "1d", 0, 0, 0.5], ["Ga", "2g", 0, 0.5, 0.8789]], "relaxed_in": "r²SCAN", "starting_structure": "a calculated one from the Alexandria database"}, "ground_state": {"method": "r²SCAN", "program": "dft", "energy_above_hull_meV_per_atom": 32, "magnetic_order": "none"}, "notes_on_the_results": {"notes": ["The plasma frequency is 4.91 eV in the ab plane and 3.48 along c, with a root mean square of 4.49. On their own k-mesh, these sums have 0.55 states per eV and atom at the Fermi level.", "The resistivity times λ is 11.0 × 10⁻¹⁶ Ω m² in the ab plane and 24.9 along c, with a harmonic mean of 13.5."]}, "run_times": {"this_property": ["r²SCAN single point with band energies (10 atoms, 256 k-points, bands at 50 k-points): 30 s on 4 vCPUs (AMD EPYC).", "r²SCAN single point with band energies, 4 runs (10 atoms, 256 k-points): from 14 s (bands at 105 k-points) to 34 s (bands at 320 k-points) on 16 vCPUs (AMD EPYC), summing to 93 s.", "BoltzTraP2, band interpolation and Boltzmann transport, 3 runs (10 atoms, 9 bands): from 8 s (252 irreducible k-points) to 9 s (105 irreducible k-points) on 4 vCPUs (AMD EPYC), summing to 26 s.", "Together these used 29 vCPU-minutes."]}}